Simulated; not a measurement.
{"formula": "Sc2Rh4GeSi", "space_group": "Amm2", "property": "optical response and colour of a metal", "method": {"name": "r²SCAN", "program": "dft", "known_error": "In our tests on 21 metals, its reflectance near 633 nm missed the measured one by 4 percentage points in the median, but by 19 to 28 in copper, TiN and AuAl₂, and in an earlier test by 38 in VN."}, "notes": ["The spectrum is that of independent particles, without local fields or spin–orbit coupling. The free electrons' damping isn't calculated, but taken as 0.1 eV. The transitions between bands are smeared by 0.1 eV, and their lifetimes, which would smooth peaks and dips, are left out.", "A reflectance is a flat surface's at normal incidence, and the colour is that of its mirror reflection in daylight. They and ε are means over polarisations. The film is free-standing and has that mean ε, and the sunlight is AM1.5G. The sphere is far smaller than the wavelength, and a value for a range is a mean over photon energy.", "The lowest plasmon is taken as the first energy at which ε₁ rises through zero with an ε₂ under 2, or under 5 if that zero is sharp. The strongest peak of energy loss can lie far higher. Over 8 eV ε₁ often grazes zero, so the plasmon can be many eV wide, and another zero could have counted. Its energy hasn't been tested against measurement."], "values": {"unscreened_plasma_energy_of_free_electrons_eV": 3.87, "least_unscreened_plasma_energy_over_polarisations_eV": 3.59, "polarisation_of_plasmon_and_onset": "along a", "lowest_plasmon_eV": 18.4, "interband_onset_eV": null, "reflectance_percent": {"450 nm": 42, "550 nm": 47, "633 nm": 51, "650 nm": 50}, "permittivity_at_633_nm": {"ε1": 5.9, "ε2": 22}, "interband_ε2": {"0.5 eV": 34, "0.75 eV": 33, "1 eV": 19, "1.25 eV": 15, "1.5 eV": 15, "2 eV": 21, "3 eV": 13, "5 eV": 12}, "colour_CIELAB": {"L*": 74, "a*": 1, "b*": 5, "C*": 5}, "sunlight_absorbed_by_an_opaque_piece_percent": 49, "daylight_through_a_10_nm_film_percent": 26, "width_of_hyperbolic_range_eV": 0.0, "absorption_of_a_small_sphere_in_water_um2_per_um3": {"400 to 700 nm": 14, "700 to 1350 nm": 6.5}, "mean_interband_ε2_from_800_to_2500_nm": 23}, "structure": {"cell": {"a": 7.277, "b": 3.089, "c": 10.817}, "sites": [["Sc", "2a", 0, 0, 0], ["Sc", "2b", 0.5, 0, 0.0546], ["Rh", "4c", 0.212, 0, 0.6602], ["Rh", "4c", 0.2988, 0, 0.3897], ["Ge", "2a", 0, 0, 0.2737], ["Si", "2b", 0.5, 0, 0.7818]], "relaxed_in": "r²SCAN", "starting_structure": "a calculated one from the Open Quantum Materials Database"}, "ground_state": {"method": "r²SCAN", "program": "dft", "energy_above_hull_meV_per_atom": 71, "magnetic_order": "none"}, "notes_on_the_results": {"notes": ["The free electrons' plasma energy is 3.87 eV (4.0 along a, 4.0 along b and 3.6 along c). The plasmon is given for light polarised along a, where the crystal conducts best. That polarisation's ε₁ first rises through zero at 1.01 eV, but with an ε₂ of 20 that is too damped to count as a plasmon. The lowest zero that is sharp, or has little loss, is the plasmon at 18.40 eV.", "Up to 8 eV, the mean ε₂ of the transitions between bands has local peaks of 21 at 1.9 eV and 16 at 4.0 eV. For light polarised along a, the ε₂ of the transitions between bands is already over 1 at 0.3 eV, the lowest energy that is looked at, so no onset is given. A clear window, in which it stays under 1 just above the plasmon, is looked for only where the plasmon lies under 5 eV.", "At 633 nm, by axis, ε is 12 + 35i along a, −0.71 + 16i along b and 6.2 + 14i along c. Depending on the polarisation, it reflects 58% along a, 51% along b and 43% along c, a contrast of 15 points.", "The absorption of a small sphere of it in water has no strong, clear peak between 0.5 and 5 eV, but rises to 45 μm² per μm³ by 5 eV. The sphere's plasmon needs ε₁ near −3.5 and a small ε₂.", "From 4.10 eV to 4.94 eV, ε₁ is negative for one polarisation and positive for another, and that is the widest of several such stretches. But to count as hyperbolic it has to be larger in size than ε₂ in both, and no such range is 0.05 eV wide. Within that stretch it comes nearest at 4.42 eV, where ε is 1.8 + 14i along a, 1.1 + 12i along b and −1.6 + 12i along c."]}, "run_times": {"this_property": ["r²SCAN single point with independent-particle optics (8 atoms, 540 k-points, 270-point k-mesh for the optics, 123 bands, k·p interpolation between the k-points): 1.9 min on 4 vCPUs (AMD EPYC)."]}}